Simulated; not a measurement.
{"formula": "NbVO4", "space_group": "C2/c", "property": "magnetocrystalline anisotropy and orbital moments", "method": {"name": "r²SCAN with spin–orbit coupling, in the projected form, by second variation", "program": "dft", "known_error": "Our tests hardly cover such a crystal, and so don't give its error. r²SCAN has no unique form for spins that can tilt. On 60 random magnets with small cells, in the DFT code but with older PAW data and coarser k-meshes, the spin–orbit part in its multicollinear form, which we trust less, differed from the projected form's by a median of 21%, and had the other sign for 6. In the projected form, second variation came within 10% of self-consistent runs for 56 of the 58 of those that had both."}, "notes": ["These values belong to the calculated collinear order, which may well not be the real one, and another order would have others.", "Spin–orbit coupling is added to the collinear state by second variation. In r²SCAN the spin moments within atomic spheres are V ±1.45 μB. This calculation leaves out the U, so its moments and gap differ from the ground state's. Without spin–orbit coupling, and on a rough k-mesh, the gap is about 0.7 eV.", "The anisotropy is for 0 K, and includes the dipolar energy. We haven't tested the orbital moments against measurements.", "The remaining notes are on the crystal's structure and ground state.", "In our tests on oxides, the gap in r²SCAN with a U missed measured ones by 0.5 eV on average, and was about as often too wide as too narrow.", "r²SCAN+U can choose the wrong magnetic order, or give one to a crystal that really has none."], "caution": "Some of these results are doubtful; see the notes after them.", "structure": {"cell": {"a": 6.596, "b": 10.305, "c": 4.872, "beta": 132.5}, "sites": [["Nb", "4e", 0, 0.1314, 0.25], ["V", "4e", 0, 0.5975, 0.25], ["O", "8f", 0.199, 0.2905, 0.6786], ["O", "8f", 0.2384, 0.0357, 0.7364]], "relaxed_in": "r²SCAN+U (U = 1 eV on V)", "starting_structure": "a calculated one from the Materials Project"}, "values": {"anisotropy_constant_MJ_per_m3": 0.047, "anisotropy_energy_meV_per_magnetic_atom": 0.018, "easy_axis": "[1 0.04 0.57]", "hard_axis": "[0.06 1 0.82]", "direction_is_clear_of_the_known_error": false, "orbital_moments_μB": {"spins along [1 0.04 0.57]": {"V": -0.031}, "spins along [0.28 −0.13 1]": {"V": -0.032}}}, "ground_state": {"method": "r²SCAN+U", "program": "dft", "energy_above_hull_meV_per_atom": 78, "magnetic_order": "antiferromagnetic"}, "notes_on_the_results": {"notes": ["In the calculated order, spins are opposed in half of the V–V pairs at 3.16 Å and in none at 3.98 Å. The real crystal's pattern can be another.", "These values may be far off, even in sign, since it is an insulator whose V has 2 of one spin's d orbitals, and none of the other's, over 80% full.", "The easiest direction comes out as [1 0.04 0.57]. Spins along [0.28 −0.13 1] cost 0.0179 meV per magnetic atom more, and along [0.06 1 0.82], the hardest, 0.0566. The barrier between the first two is K = 0.047 MJ/m³. K is less than semilocal functionals usually miss by in an insulator, so which direction is easier isn't settled. The order has less symmetry than the crystal, and this is for the domain whose spins are reversed by the shortest step along [1 −1 0] and kept by that along [110].", "In meV per magnetic atom, the energy along [0.28 −0.13 1] less that along [1 0.04 0.57] is made of +0.0148 from spin–orbit coupling in second variation and +0.0031 from the dipolar fields between the atoms (without a sample's shape). Half the change in each element's spin–orbit energy is Nb −0.0005, V +0.0149, O +0.0004. That splits what two elements cause together equally between them, and would add up to the first part if second order were exact.", "Orbital moments are means over a site's atoms, projected on orthogonalised (Löwdin) atomic orbitals, in second variation, and positive where parallel to the atom's spin.", "The dipolar part is summed over the spin density of the run without spin–orbit coupling. It leaves out each atom's field on itself, taking an atom to be all the points that lie nearest to it. With touching spheres as the atoms, it would be +0.0053 meV per magnetic atom, in place of +0.0031.", "In its projected form, r²SCAN sees the spin density only along the direction that is being tested, so a tilt of the spins away from that direction has no exchange field.", "The finest k-mesh has 576 points, with a smearing of 0.05 eV. The directions are compared by their free energies at that smearing. The PAW data and the cutoff, of 594 eV, are the defaults of the DFT code.", "The remaining notes are on the crystal's structure and ground state.", "The crystal lies 78 meV per atom above another structure of this formula, one from OQMD in space group C2/m."]}, "run_times": {"this_property": ["r²SCAN single point, 2 runs (24 atoms, spin-polarised): 24 s (40 k-points) and 33 s (72 k-points) on 8 vCPUs (Intel Xeon).", "NumPy and SciPy, dipolar sum over the spin density: 11 s on 8 vCPUs (Intel Xeon).", "r²SCAN single point with force-theorem magnetic anisotropy, continued from the converged state (24 atoms, 72 k-points, 576-point k-mesh for the non-self-consistent bands, spin-polarised): 11 min on 8 vCPUs (Intel Xeon).", "Together these used 99 vCPU-minutes."]}}